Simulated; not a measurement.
{"formula": "TlSn2VCl8", "space_group": "P-1", "property": "band gap", "method": {"name": "HSE06, without phonons or spin–orbit coupling, but for the values that name the coupling", "program": "dft", "known_error": "In our tests on 44 magnetic insulators of 3d metals, HSE06 missed the measured gap, mostly an edge of absorption, by 0.7 eV on average, and was usually too wide."}, "notes": ["The least direct gap is taken within one spin.", "HSE06's band edges were sought on its k-mesh, at points where the ground state's bands lie at or near their edges, and where its own levels pointed to a narrower gap. So a place that symmetry doesn't fix is usually taken from those bands, and is only rough.", "HSE06 can hold up moments and open a false gap in a compound that is really a metal, as many with one d electron or a mixed valence are.", "That is with the moments along c, and is only an estimate, since a magnet's band edges may be other states in the two methods.", "Coordinates of k are in the reciprocal axes of the conventional cell.", "The remaining notes are on the crystal's structure and ground state.", "r²SCAN+U+rVV10 can choose the wrong magnetic order, or give one to a crystal that really has none."], "caution": "The crystal's structure or ground state is in some doubt; see the notes after the results.", "structure": {"cell": {"a": 6.403, "b": 6.46, "c": 8.255, "alpha": 90.77, "beta": 108.57, "gamma": 97.22}, "sites": [["Tl", "1a", 0, 0, 0], ["Sn", "2i", 0.3625, 0.4553, 0.7318], ["V", "1b", 0, 0, 0.5], ["Cl", "2i", 0.0991, 0.7056, 0.3847], ["Cl", "2i", 0.2141, 0.2158, 0.3686], ["Cl", "2i", 0.2508, 0.5504, 0.9983], ["Cl", "2i", 0.3309, 0.0419, 0.7626]], "relaxed_in": "r²SCAN+U+rVV10 (U = 1 eV on V)", "starting_structure": "a calculated one from the Alexandria database"}, "values": {"band_gap_eV": 2.38, "gap_type": "indirect", "valence_top_at": "near k = (0.46, −0.45, 0.22)", "conduction_bottom_at": "zone-boundary point k = (0, 0, 0.5)", "least_direct_gap_eV": 2.48, "least_direct_gap_at": "near k = (0.05, −0.03, 0.3)", "band_gap_with_spin_orbit_eV": 2.38, "sizes_of_the_largest_moments_within_atomic_spheres_μB": {"V": 1.73}}, "ground_state": {"method": "r²SCAN+U+rVV10", "program": "dft", "energy_above_hull_meV_per_atom": 45, "band_gap_eV": 1.28, "band_gap_with_spin_orbit_eV": 1.28, "magnetic_order": "ferromagnetic", "kind_of_order_is_decided_in_this_method": false}, "notes_on_the_results": {"notes": ["Both edges belong to the majority spin.", "Spin–orbit coupling doesn't change the gap in r²SCAN+U+rVV10 on this structure, and so is taken not to change HSE06's.", "The remaining notes are on the crystal's structure and ground state.", "The crystal's relaxation moved far from the starting structure.", "The magnetic order is undecided, since the lowest states are too close to rank with confidence.", "The gap depends on the order: in r²SCAN+U+rVV10 and on the same k-points, another state, with opposed spins and no net moment, has a gap that is 0.13 eV wider."]}, "run_times": {"this_property": ["HSE06 single point with band energies (12 atoms, 24 k-points, bands at 6 k-points, spin-polarised): 1.9 min on 16 vCPUs (Intel Xeon)."]}}